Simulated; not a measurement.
{"formula": "GdNiGa4", "space_group": "Cmcm", "property": "plasma frequency and Fermi velocity", "method": {"name": "r²SCAN", "program": "The DFT code and BoltzTraP2 26.3.1", "known_error": "In our tests on 28 metals, its plasma frequencies missed the measured ones by 13% in the median and were mostly too high, most of all in the magnets Fe and FeSn, at 1.7 and 2.6 times the measured."}, "notes": ["BoltzTraP2 interpolated the bands from 1650 irreducible k-points. The sums over the Fermi surface are at 300 K, without spin–orbit coupling. The plasma frequency is Drude's, unscreened. All electrons are taken to have one mean free path λ, which isn't calculated. Correlations that make electrons heavier are left out.", "These are the figures of the magnetic order that is given, and can change much with that order.", "The remaining notes are on the crystal's structure and ground state.", "r²SCAN can choose the wrong magnetic order in a metal."], "structure": {"cell": {"a": 4.086, "b": 15.305, "c": 6.517}, "sites": [["Gd", "4c", 0, 0.383, 0.25], ["Ni", "4c", 0, 0.7237, 0.25], ["Ga", "4a", 0, 0, 0], ["Ga", "4c", 0, 0.5728, 0.25], ["Ga", "8f", 0, 0.1876, 0.0522]], "relaxed_in": "r²SCAN", "starting_structure": "a calculated one from the Open Quantum Materials Database"}, "values": {"plasma_frequency_eV": 4.19, "rms_fermi_velocity_1e5_m_per_s": 6.19, "resistivity_times_mean_free_path_1e-16_ohm_m2": 18.8, "lowest_plasma_frequency_eV": 3.0, "highest_plasma_frequency_eV": 4.91, "resistivity_times_mean_free_path_along_best_axis_1e-16_ohm_m2": 14.0, "resistivity_times_mean_free_path_along_worst_axis_1e-16_ohm_m2": 33.5}, "ground_state": {"method": "r²SCAN", "program": "dft", "energy_above_hull_meV_per_atom": 11, "magnetic_order": "antiferromagnetic"}, "notes_on_the_results": {"notes": ["The plasma frequency is 4.91 eV along a, 4.42 along c and 3.00 along b, with a root mean square of 4.19. On their own k-mesh, these sums have 0.30 states per eV and atom at the Fermi level.", "The resistivity times λ is 14.0 × 10⁻¹⁶ Ω m² along a, 17.2 along c and 33.5 along b, with a harmonic mean of 18.8."]}, "run_times": {"this_property": ["r²SCAN single point with band energies, 14 runs (24 atoms, 240 k-points, spin-polarised): from 63 s (bands at 50 k-points) to 4.0 min (bands at 320 k-points) on 16 vCPUs (AMD EPYC), summing to 37 min.", "BoltzTraP2, band interpolation and Boltzmann transport, 5 runs (24 atoms): from 5 s (20 bands, 50 irreducible k-points) to 23 s (22 bands, 1,650 irreducible k-points) on 4 vCPUs (Intel Xeon), summing to 50 s.", "Together these used 10 vCPU-hours."]}}